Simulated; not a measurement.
{"material": "Cr(110) on Ga₂O₃(010) (β-gallia structure)", "family": "metal films on oxides and halides", "design": {"metal": "Cr(110)", "substrate": "Ga2O3(010)"}, "interface": "Cr(110) on Ga₂O₃(010) (β-gallia structure)", "metal_structure": "bcc", "model": "A clean film on a clean face, at 0 K. It is strained to a common cell with at least six of its atoms to a layer, and never to a smaller one or a multiple of that, even where the two lattices match, so it usually meets the face at many different sites. The work of adhesion is the work to part them, or twice the metal's surface energy if that is less. The contact angle follows from it by the Young–Dupré equation.", "method": "r²SCAN+rVV10 with PAW at 450 eV, in our DFT code. The learned potential PET-MAD searched for the face's reconstruction and the film's placing, and DFT relaxed the lowest that it found, with the ceramic's lower half held and the film's outer layers rigid. There is no dipole correction. Each material's crystal and surface energy, and an insulator's band edges, were calculated once beforehand, and aren't among this design's timed runs.", "check_against_measurements": {"summary": "The work of adhesion was compared with published wetting, mostly read at second hand (Harding 1970, Ogino 1973, Li 1992, Gladkikh 2015, and others). Nearly all is of liquid drops, whose works were divided by 0.78, the median ratio of the liquids' measured tensions to the calculated surface energies. On 46 pairs, changes were 0.73 J/m² off, against 0.84 for predicting none, but changes of substrate alone were no better than predicting none, and Fe, Co and Ni on silica came out about 1 J/m² too low. So the least change is supported only for a change of metal. A single contact angle, fitted to all pairs, does better, at 0.60. Pairs that reacted in the laboratory were left out, though some are allowed here, such as Ti on MgO. The angle was not scored, and the height and the barrier are unchecked. Three pairs that were found later, on Y₂O₃ and BaTiO₃, were missed by 0.4 to 0.6 J/m², and leave those figures nearly as they are. Only 16 of the listed crystals were compared, so the rest are unchecked, as are films of Sb, Bi and compounds.", "properties": {"work of adhesion": {"bar": "missed, with an error in a change of 0.73 J/m² where at most 0.45 was allowed, and 73% of signs right where 80% were needed", "least_change_taken_as_resolved": "0.8 J/m²"}}, "failed": {"a work of adhesion's change between two substrates": "an error in a change of 0.68 J/m², against a bar of 0.45 and 0.60 for predicting no change"}}, "known_limit": "The work to part is the strained film's, while the metal's surface energy is the unstrained one. The contact angle, the cap on the work of adhesion and any interface energy therefore mix the two, and may be biased where the strain changes the film's area by over 5%, as it does in this cell. The size of that bias wasn't calculated.", "warnings": ["A barrier below about 1 eV may be no barrier at all, since r²SCAN's Fermi level stops near its own conduction edge, which lies up to 0.8 eV below HSE06's.", "This method makes chromium far too magnetic, with 2.4 to 2.8 μB inside test films and a lattice constant of 2.945 Å in our DFT code, and 2.7 μB and 2.950 Å for the crystal in VASP, against a measured 0.62 μB and 2.884 Å (as quoted by Harris-Lee et al. 2021, arXiv:2103.02532). Held nonmagnetic, in cells of other strains, its surface energy was a quarter higher, and its work to part about 0.1 J/m² higher on three oxides and 1.0 higher on one nitride. So its values needn't be real chromium's.", "The pair was screened for reactions by a potential with no spin, which can miss this metal's."], "caution": "Some of these results are doubtful; see the notes after them.", "work_of_adhesion_J_per_m2": 3.18, "work_to_part_J_per_m2": 3.18, "work_to_part_before_sides_relax_J_per_m2": 5.92, "work_to_part_by_PET_MAD_J_per_m2": 3.04, "given_back_as_sides_relax_J_per_m2": {"film": 0.21, "ceramic": 2.54}, "contact_angle_degrees": 89, "metal_surface_energy_J_per_m2": 3.13, "ceramic_surface_energy_mean_of_both_faces_J_per_m2": 2.01, "first_layer_above_highest_ceramic_atom_angstrom": 1.22, "first_layer_to_nearest_ceramic_atom": {"Cr–Ga": {"least_angstrom": 2.43, "mean_angstrom": 2.64, "film_atoms": 12, "film_atoms_near_the_least": 11, "near_means_within_angstrom": 0.35}, "Cr–O": {"least_angstrom": 1.91, "mean_angstrom": 2.24, "film_atoms": 12, "film_atoms_near_the_least": 10, "near_means_within_angstrom": 0.35}}, "in_the_top_angstrom_of_a_cell_of_the_bare_face": "6 O and 4 Ga", "area_angstrom2": 68.7, "film_principal_strains": [-0.0163, -0.051], "angle_as_laid_between_film_shortest_in_plane_bond_and_face_shortest_repeat_degrees": 53.7, "k_mesh": [5, 2, 1], "electron_barrier_with_HSE06_edges_eV": 0.36, "ceramic_HSE06_gap_on_its_mesh_eV": 4.26, "barrier_range_over_the_middle_atoms_eV": 0.87, "barrier_definition": "The bulk's HSE06 conduction edge, lined up on the electrostatic potential at the slab's middle atoms, less the slab's r²SCAN+rVV10 Fermi level. The range is the span of those atoms' line-ups. That span is between single sites of a thin, relaxed slab, and isn't the mean's error. In 173 test designs the innermost atoms alone moved the mean by at most about 0.25 eV.", "bulk_HSE06_and_r2SCAN_edges_seconds_on_16_CPUs": 66, "crystals": ["Ga₂O₃ is indexed in C2/m, with a = 12.210 Å, b = 3.032 Å, c = 5.794 Å, β = 103.8°, as DFT relaxed it."], "structure_relaxed_by_PET_MAD": {"cell_angstrom": [[-1.368, 5.63, 0.0], [-12.202, 0.0, 0.0], [0.0, 0.0, 26.829]], "elements": ["Ga", "Ga", "Ga", "Ga", "O", "O", "O", "O", "O", "O", "Ga", "Ga", "Ga", "Ga", "O", "O", "O", "O", "O", "O", "Ga", "Ga", "Ga", "Ga", "O", "O", "O", "O", "O", "O", "Ga", "Ga", "Ga", "Ga", "O", "O", "O", "O", "O", "O", "Ga", "Ga", "Ga", "Ga", "O", "O", "O", "O", "O", "O", "Ga", "Ga", "Ga", "Ga", "O", "O", "O", "O", "O", "O", "Cr", "Cr", "Cr", "Cr", "Cr", "Cr", "Cr", "Cr", "Cr", "Cr", "Cr", "Cr", "Cr", "Cr", "Cr", "Cr", "Cr", "Cr", "Cr", "Cr", "Cr", "Cr", "Cr", "Cr", "Cr", "Cr", "Cr", "Cr", "Cr", "Cr", "Cr", "Cr", "Cr", "Cr", "Cr", "Cr", "Cr", "Cr", "Cr", "Cr", "Cr", "Cr", "Cr", "Cr", "Cr", "Cr", "Cr", "Cr"], "positions_angstrom": [[-5.7, 4.509, 5.843], [-7.867, 1.117, 5.842], [-2.08, 0.945, 5.85], [-11.49, 4.684, 5.85], [-4.823, 3.044, 5.566], [-8.747, 2.581, 5.566], [-13.172, 4.216, 5.524], [-0.398, 1.412, 5.524], [-9.691, 5.052, 5.501], [-3.879, 0.574, 5.5], [-11.604, 1.645, 7.02], [-1.965, 3.984, 7.02], [-8.916, 3.665, 7.067], [-4.653, 1.963, 7.068], [-10.246, 0.399, 7.186], [-3.324, 5.229, 7.186], [-6.508, 1.296, 7.074], [-7.061, 4.332, 7.073], [-2.647, 2.23, 7.177], [-10.922, 3.399, 7.177], [-6.082, 4.481, 8.649], [-7.489, 1.15, 8.649], [-2.152, 0.874, 8.649], [-11.418, 4.756, 8.649], [-4.843, 3.133, 8.649], [-8.727, 2.498, 8.649], [-1.057, 4.171, 8.649], [-12.513, 1.46, 8.649], [-9.429, 5.008, 8.649], [-4.141, 0.622, 8.649], [-11.439, 1.665, 10.122], [-2.096, 4.019, 10.132], [-8.894, 3.709, 10.12], [-4.714, 1.917, 10.119], [-10.22, 0.308, 10.183], [-3.375, 5.325, 10.212], [-6.53, 1.308, 10.274], [-7.043, 4.282, 10.199], [-2.695, 2.251, 10.128], [-10.9, 3.434, 10.168], [-6.028, 4.465, 11.744], [-7.572, 1.109, 11.866], [-2.151, 1.074, 11.533], [-11.407, 4.73, 11.681], [-4.894, 3.039, 11.703], [-8.66, 2.529, 11.66], [-1.074, 4.187, 11.66], [-12.507, 1.369, 11.63], [-9.401, 4.975, 11.685], [-4.08, 0.602, 11.715], [-11.637, 1.614, 13.235], [-1.764, 3.92, 13.313], [-8.973, 3.679, 13.112], [-4.465, 1.911, 13.161], [-10.132, 0.428, 13.114], [-4.354, 4.822, 14.06], [-7.426, 1.12, 13.832], [-7.092, 4.349, 13.211], [-2.545, 2.185, 13.062], [-10.954, 3.358, 13.021], [-8.386, 2.294, 15.237], [-9.187, 5.282, 15.228], [-12.879, 4.246, 15.457], [-16.874, 3.336, 15.304], [-12.373, 1.376, 15.504], [-17.444, 6.037, 15.287], [-6.097, 1.46, 15.21], [-6.894, 4.207, 15.06], [-10.701, 3.343, 15.13], [-14.418, 2.228, 15.208], [-11.462, 6.02, 14.986], [-15.141, 5.146, 15.276], [-6.515, 2.787, 17.216], [-7.206, 5.622, 17.179], [-10.966, 4.684, 17.246], [-14.89, 3.724, 17.225], [-10.309, 1.878, 17.208], [-15.606, 6.546, 17.283], [-9.474, 6.552, 17.179], [-8.757, 3.745, 17.191], [-12.588, 2.817, 17.268], [-16.436, 1.878, 17.247], [-13.25, 5.609, 17.283], [-17.16, 4.681, 17.225], [-8.424, 2.33, 19.246], [-9.108, 5.145, 19.246], [-12.947, 4.207, 19.246], [-16.786, 3.269, 19.246], [-12.263, 1.392, 19.246], [-17.47, 6.084, 19.246], [-6.162, 1.392, 19.246], [-6.846, 4.207, 19.246], [-10.685, 3.268, 19.246], [-14.525, 2.33, 19.246], [-11.369, 6.084, 19.246], [-15.209, 5.145, 19.246], [-6.504, 2.799, 21.329], [-7.188, 5.615, 21.329], [-11.027, 4.676, 21.329], [-14.867, 3.738, 21.329], [-10.343, 1.861, 21.329], [-15.551, 6.553, 21.329], [-9.449, 6.553, 21.329], [-8.766, 3.738, 21.329], [-12.605, 2.799, 21.329], [-16.444, 1.861, 21.329], [-13.289, 5.614, 21.329], [-17.128, 4.676, 21.329]]}, "structure_relaxed_by_DFT": {"cell_angstrom": [[-1.368, 5.63, 0.0], [-12.202, 0.0, 0.0], [0.0, 0.0, 26.829]], "elements": ["Ga", "Ga", "Ga", "Ga", "O", "O", "O", "O", "O", "O", "Ga", "Ga", "Ga", "Ga", "O", "O", "O", "O", "O", "O", "Ga", "Ga", "Ga", "Ga", "O", "O", "O", "O", "O", "O", "Ga", "Ga", "Ga", "Ga", "O", "O", "O", "O", "O", "O", "Ga", "Ga", "Ga", "Ga", "O", "O", "O", "O", "O", "O", "Ga", "Ga", "Ga", "Ga", "O", "O", "O", "O", "O", "O", "Cr", "Cr", "Cr", "Cr", "Cr", "Cr", "Cr", "Cr", "Cr", "Cr", "Cr", "Cr", "Cr", "Cr", "Cr", "Cr", "Cr", "Cr", "Cr", "Cr", "Cr", "Cr", "Cr", "Cr", "Cr", "Cr", "Cr", "Cr", "Cr", "Cr", "Cr", "Cr", "Cr", "Cr", "Cr", "Cr", "Cr", "Cr", "Cr", "Cr", "Cr", "Cr", "Cr", "Cr", "Cr", "Cr", "Cr", "Cr"], "positions_angstrom": [[-5.7, 4.509, 5.843], [-7.867, 1.117, 5.842], [-2.08, 0.945, 5.85], [-11.49, 4.684, 5.85], [-4.823, 3.044, 5.566], [-8.747, 2.581, 5.566], [-13.172, 4.216, 5.524], [-0.398, 1.412, 5.524], [-9.691, 5.052, 5.501], [-3.879, 0.574, 5.5], [-11.604, 1.645, 7.02], [-1.965, 3.984, 7.02], [-8.916, 3.665, 7.067], [-4.653, 1.963, 7.068], [-10.246, 0.399, 7.186], [-3.324, 5.229, 7.186], [-6.508, 1.296, 7.074], [-7.061, 4.332, 7.073], [-2.647, 2.23, 7.177], [-10.922, 3.399, 7.177], [-6.082, 4.481, 8.649], [-7.489, 1.15, 8.649], [-2.152, 0.874, 8.649], [-11.418, 4.756, 8.649], [-4.843, 3.133, 8.649], [-8.727, 2.498, 8.649], [-1.057, 4.171, 8.649], [-12.513, 1.46, 8.649], [-9.429, 5.008, 8.649], [-4.141, 0.622, 8.649], [-11.451, 1.669, 10.136], [-2.12, 4.009, 10.125], [-8.899, 3.711, 10.127], [-4.725, 1.91, 10.132], [-10.233, 0.314, 10.147], [-3.388, 5.322, 10.187], [-6.539, 1.311, 10.265], [-7.048, 4.281, 10.179], [-2.697, 2.237, 10.107], [-10.912, 3.435, 10.13], [-6.064, 4.461, 11.757], [-7.586, 1.104, 11.885], [-2.183, 1.062, 11.541], [-11.414, 4.739, 11.662], [-4.89, 3.063, 11.675], [-8.682, 2.509, 11.616], [-1.084, 4.196, 11.617], [-12.549, 1.369, 11.608], [-9.409, 4.973, 11.636], [-4.104, 0.606, 11.685], [-11.641, 1.59, 13.204], [-1.696, 3.934, 13.304], [-8.989, 3.67, 13.066], [-4.485, 1.926, 13.144], [-10.146, 0.448, 13.011], [-4.183, 4.845, 14.043], [-7.369, 1.137, 13.816], [-7.142, 4.314, 13.195], [-2.564, 2.194, 13.08], [-11.004, 3.355, 12.988], [-8.364, 2.276, 15.248], [-9.071, 5.263, 15.251], [-12.85, 4.234, 15.511], [-16.723, 3.366, 15.338], [-12.182, 1.406, 15.563], [-17.363, 6.033, 15.318], [-5.993, 1.457, 15.203], [-6.792, 4.251, 15.115], [-10.595, 3.337, 15.099], [-14.344, 2.288, 15.211], [-11.419, 6.067, 14.95], [-15.028, 5.179, 15.338], [-6.42, 2.818, 17.384], [-7.106, 5.653, 17.38], [-10.908, 4.708, 17.402], [-14.795, 3.751, 17.44], [-10.224, 1.908, 17.418], [-15.48, 6.566, 17.454], [-9.363, 6.584, 17.387], [-8.674, 3.771, 17.364], [-12.512, 2.83, 17.465], [-16.354, 1.882, 17.399], [-13.17, 5.641, 17.487], [-17.053, 4.698, 17.433], [-8.332, 2.358, 19.54], [-9.016, 5.173, 19.54], [-12.856, 4.234, 19.54], [-16.695, 3.296, 19.54], [-12.172, 1.419, 19.54], [-17.379, 6.111, 19.54], [-6.071, 1.419, 19.54], [-6.755, 4.234, 19.54], [-10.594, 3.296, 19.54], [-14.434, 2.358, 19.54], [-11.278, 6.111, 19.54], [-15.118, 5.173, 19.54], [-6.413, 2.827, 21.623], [-7.097, 5.642, 21.623], [-10.936, 4.704, 21.623], [-14.776, 3.765, 21.623], [-10.252, 1.888, 21.623], [-15.46, 6.58, 21.623], [-9.358, 6.58, 21.623], [-8.674, 3.765, 21.623], [-12.514, 2.827, 21.623], [-16.353, 1.888, 21.623], [-13.198, 5.642, 21.623], [-17.037, 4.704, 21.623]]}, "notes_on_the_results": {"warnings": ["This interface has reacted: the film has pulled 1 O out of place, breaking each one's shortest bond to the ceramic. So these works are not those of an intact interface.", "The ceramic's top, from which the height is taken, is at its highest O, and 0.76 Å above the bare face's. Of the atoms in its outer 1 Å, 2 of 6 O have risen by 0.54 to 0.79 Å, 4 of 4 Ga have risen by 0.14 to 0.35 Å and 3 of 6 O have sunk by 0.20 to 0.29 Å. The rest have kept their heights within 0.1 Å."]}, "run_times": ["search of a film's placings with PET-MAD (108 atoms): 153 s on 16 vCPUs (AMD EPYC).", "r²SCAN+rVV10 relaxation of a slab in our DFT code (108 atoms): 439 s on 60 vCPUs (AMD EPYC).", "r²SCAN+rVV10 relaxation of a slab in our DFT code, 6 runs (48 to 60 atoms): 29 to 462 s each on 16 vCPUs (AMD EPYC, Intel Xeon).", "r²SCAN+rVV10 levels of a slab in our DFT code (108 atoms): 76 s on 60 vCPUs (Intel Xeon)."]}